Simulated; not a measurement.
{"formula": "Sr2HgOsO6", "space_group": "R3", "property": "band gap", "method": {"name": "HSE06, without phonons or spin–orbit coupling", "program": "dft", "known_error": "In our one test on a magnet of a 4d or 5d metal HSE06's gap was about 2 eV wider than the measured one, and in 44 magnetic insulators of 3d metals it missed by 0.7 eV on average."}, "notes": ["Whether the gap is direct is judged in the zone of the magnetic cell, which is 4 times as large as the crystal's primitive cell and folds its bands.", "Spin–orbit coupling, which is left out, may change this gap.", "An atomic sphere holds only a third to three quarters of a 4d or 5d ion's spin.", "The remaining notes are on the crystal's structure and ground state.", "The magnetic orders were compared without spin–orbit coupling, which is strong on Os, and can change which is lowest.", "r²SCAN can choose the wrong magnetic order, or give one to a crystal that really has none."], "caution": "Some of these results are doubtful; see the notes after them.", "values": {"band_gap_eV": 1.39, "gap_type": "indirect", "least_direct_gap_eV": 1.44, "band_gap_with_spin_orbit_eV": null, "sizes_of_the_largest_moments_within_atomic_spheres_μB": {"Os": 0.79, "O": 0.21}}, "structure": {"cell": {"a": 5.928, "c": 16.236}, "sites": [["Sr", "3a", 0, 0, 0], ["Sr", "3a", 0, 0, 0.4896], ["Hg", "3a", 0, 0, 0.2134], ["Os", "3a", 0, 0, 0.7975], ["O", "9b", -0.0086, 0.2666, 0.7413], ["O", "9b", 0.0708, 0.6571, 0.5449]], "relaxed_in": "r²SCAN", "starting_structure": "a calculated one from the Alexandria database"}, "ground_state": {"method": "r²SCAN", "program": "dft", "energy_above_hull_meV_per_atom": 91, "band_gap_eV": 0.34, "band_gap_with_spin_orbit_eV": 0.27, "magnetic_order": "antiferromagnetic"}, "notes_on_the_results": {"notes": ["HSE06 can hold up moments and open a false gap in a compound of a 4d or 5d metal that is really a metal, as many ruthenates and molybdates are.", "HSE06 with spin–orbit coupling isn't set up here for magnets. The change that the coupling makes in r²SCAN would leave a gap of 1.32 eV, but what it does to this partly filled shell there needn't hold in HSE06.", "The remaining notes are on the crystal's structure and ground state.", "In its magnetic order, a distortion strains the crystal by up to 0.9% and shifts atoms by up to 0.08 Å, which is averaged out in the structure that is given.", "The ground state's band edges weren't searched for again with spin–orbit coupling, so its gap with that may be too wide."]}, "run_times": {"this_property": ["HSE06 single point with band energies (40 atoms, 12 k-points, bands at 7 k-points, spin-polarised): 3.4 min on 32 vCPUs (Intel Xeon)."]}}